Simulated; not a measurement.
{"formula": "C22H22N6O4", "space_group": "P-1", "property": "spin–orbit splittings at the band edges", "method": {"name": "r²SCAN with spin–orbit coupling", "program": "dft", "known_error": "In our tests on 11 semiconductors with no atom heavier than tellurium, r²SCAN's split-off energies were typically 5% under the measured ones (in Carrier and Wei, arXiv:cond-mat/0403409), while its gaps are usually too narrow, and its spin splittings have had only one test against measurement (Sakano et al., arXiv:1205.3005)."}, "notes": ["The bands, and so the gap, were made self-consistent with spin–orbit coupling, with no atom moved.", "The crystal has an inversion, which with time reversal keeps every level twofold, so no band's spins are split.", "Coordinates of k are in the reciprocal axes of the conventional cell.", "The remaining notes are on the crystal's structure and ground state.", "In a crystal of molecules, the gap in r²SCAN+rVV10 was typically 35 to 45% narrower than by G₀W₀ in our tests."], "structure": {"cell": {"a": 4.73, "b": 9.088, "c": 11.92, "alpha": 69.67, "beta": 89.08, "gamma": 84.44}, "sites": [["C", "2i", 0.0165, 0.3882, 0.2172], ["C", "2i", 0.021, 0.0842, 0.961], ["C", "2i", 0.0806, 0.1243, 0.356], ["C", "2i", 0.0916, 0.547, 0.4557], ["C", "2i", 0.1146, 0.9155, 0.7111], ["C", "2i", 0.1451, 0.2799, 0.3214], ["C", "2i", 0.1736, 0.6622, 0.846], ["C", "2i", 0.2502, 0.1579, 0.0031], ["C", "2i", 0.2957, 0.7422, 0.3368], ["C", "2i", 0.3483, 0.325, 0.3969], ["C", "2i", 0.4168, 0.611, 0.3166], ["H", "2i", 0.0559, 0.5114, 0.1853], ["H", "2i", 0.0729, 0.0921, 0.8695], ["H", "2i", 0.1747, 0.8375, 0.0481], ["H", "2i", 0.1774, 0.035, 0.4356], ["H", "2i", 0.1721, 0.0357, 0.6844], ["H", "2i", 0.2788, 0.5806, 0.927], ["H", "2i", 0.3411, 0.2465, 0.4894], ["H", "2i", 0.3386, 0.8628, 0.2914], ["H", "2i", 0.4247, 0.4037, 0.7457], ["H", "2i", 0.4347, 0.6862, 0.6341], ["H", "2i", 0.5288, 0.1272, 0.1295], ["O", "2i", 0.3092, 0.2919, 0.9481], ["O", "2i", 0.38, 0.067, 0.1039], ["N", "2i", 0.0955, 0.7023, 0.4233], ["N", "2i", 0.2408, 0.8108, 0.8101], ["N", "2i", 0.2881, 0.4864, 0.3929]], "relaxed_in": "r²SCAN+rVV10", "starting_structure": "a measured one from the Crystallography Open Database"}, "values": {"r²SCAN_gap_without_the_coupling_eV": 2.81, "r²SCAN_gap_with_the_coupling_eV": 2.81, "valence_top_at": "near k = (0.42, 0.08, 0.08)", "conduction_bottom_at": "zone-boundary point k = (0.5, 0, 0)", "valence_spin_splitting_meV": 0, "valence_spin_splitting_coefficient_α_eV_Å": 0, "conduction_spin_splitting_meV": 0, "conduction_spin_splitting_coefficient_α_eV_Å": 0}, "ground_state": {"method": "r²SCAN+rVV10", "program": "dft", "energy_above_hull_meV_per_atom": 195, "magnetic_order": "none"}, "notes_on_the_results": {"notes": ["Without the coupling, neither edge is a threefold level that lies clear of the other bands, so no split-off energy is given.", "The remaining notes are on the crystal's structure and ground state.", "Its volume ends 7% smaller than in the measured structure from which it began. The calculation leaves out thermal and zero-point expansion."]}, "run_times": {"this_property": ["r²SCAN single point, 2 runs (54 atoms): 11 s (24 k-points) and 19 s (84 k-points) on 16 vCPUs (Intel Xeon).", "r²SCAN single point with band energies, 2 runs (54 atoms, 24 k-points): 14 s (bands at 38 k-points) and 30 s (bands at 107 k-points) on 16 vCPUs (Intel Xeon).", "r²SCAN+SOC single point with band energies (54 atoms, 24 k-points, with a search for the band edges over many further k-points): 57 s on 16 vCPUs (Intel Xeon).", "Together these used 35 vCPU-minutes."]}}